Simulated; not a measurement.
{"formula": "K3LuCl6", "space_group": "R-3", "property": "orbital make-up of the electronic states", "method": {"name": "r²SCAN+rVV10, with Löwdin's projections of the states", "program": "our DFT code", "known_error": "In our tests on 61 crystals, our DFT code and VASP agreed within 0.05 eV on a centre and 1 point on a share nine times in ten, but another choice of orbitals often changes a share by 10 to 60% of itself, and typically moves a centre by 0.1 eV, or by 0.3 for an early metal's d and 0.7 for a metal's p."}, "notes": ["Our DFT code projects the states on free atoms' orbitals, made orthogonal by Löwdin's method, and our own script averages over energy, so counts and shares are approximate.", "A shell's centre is the mean energy of the middle 80% of its filled states, over all its element's atoms, and its marks are the means around their 10% and 90% points. Its count includes its share of the bonds, so a formally empty shell has one too.", "Energies are from the valence-band top, and states are counted down to −12 eV, or −17 for K 3p, Lu 5d and Cl 3p. A shell may have gaps between its marks, so its centre is a mean and needn't be a level. Weight in a distant band can pull a mark far out, and the centre too.", "The shares of the highest filled and the lowest empty state are means over any states that are degenerate with them. Those within 0.3 eV can differ, since a flatter band nearby can outweigh that state.", "The d shell of Lu is wide enough to take in part of the neighbours' states, so its weight in the filled states can be too high.", "r²SCAN puts Lu's filled 4f levels too high, so their centre is too shallow, and their share of the highest filled states can be too high.", "These states are calculated without spin–orbit coupling, which would split Lu 4f.", "The remaining notes are on the crystal's structure and ground state.", "The gap of a halide in r²SCAN+rVV10 is typically 25 to 35% too narrow, by our tests."], "caution": "Some of these results are doubtful; see the notes after them.", "structure": {"cell": {"a": 7.732, "c": 17.858}, "sites": [["K", "3a", 0, 0, 0], ["K", "6c", 0, 0, 0.2733], ["Lu", "3b", 0, 0, 0.5], ["Cl", "18f", 0.0402, 0.2892, 0.584]], "relaxed_in": "r²SCAN+rVV10", "starting_structure": "a calculated one from the Alexandria database"}, "values": {"filled_shells": {"K 3p": {"electrons_per_atom": 6.0, "centre_eV": -11.03, "lower_mark_eV": -11.2, "upper_mark_eV": -10.8}, "Lu 5d": {"electrons_per_atom": 1.8, "centre_eV": null, "lower_mark_eV": null, "upper_mark_eV": -1.2}, "Lu 4f": {"electrons_per_atom": 14.0, "centre_eV": -2.25, "lower_mark_eV": -2.3, "upper_mark_eV": -2.1}, "Cl 3p": {"electrons_per_atom": 5.6, "centre_eV": -0.88, "lower_mark_eV": -1.9, "upper_mark_eV": -0.1}}, "shares_within_0.3_eV_of_the_valence_band_top_percent": {"Cl 3p": 98, "Lu 4f": 1, "the rest": 1}, "shares_within_0.3_eV_of_the_conduction_band_bottom_percent": {"Lu 5d": 17, "Cl 3p": 4, "the rest": 79}, "shares_of_the_highest_filled_state_percent": {"Cl 3p": 96, "Lu 4f": 3, "the rest": 1}, "shares_of_the_lowest_empty_state_percent": {"Lu 5d": 5, "Cl 3p": 1, "the rest": 95}}, "ground_state": {"method": "r²SCAN+rVV10", "program": "our DFT code", "energy_above_hull_meV_per_atom": 25, "magnetic_order": "none"}, "notes_on_the_results": {"notes": ["Part of Lu 5d lies far down, among the s bands, which pull its lower mark down to −13.1 eV, and can pull its centre too, which comes out at −3.47 eV, so neither is given as a value.", "The highest energy at which K 3p holds most of the states is −10.79 eV, and the next band begins 8.25 eV above that.", "The rest of the states lies in shells that aren't named, such as most elements' outer s, or in no orbital, as between the atoms. At the conduction-band bottom it is so large that the named shells are a poor description. Most metals' empty p shells aren't projected on, so their neighbours' counts and shares take in part of that weight.", "The remaining notes are on the crystal's structure and ground state.", "The crystal lies 25 meV per atom above another structure of this formula, one built by analogy with a form of K₃TmCl₆, in space group P2_1/c."]}, "run_times": {"this_property": ["Our DFT code, r²SCAN+rVV10 single point with density of states (10 atoms, 4×4×4 k-mesh, 9×9×9 k-mesh for the density of states): 10 s on 16 vCPUs (AMD EPYC)."]}}